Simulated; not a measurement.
{"formula": "C2H7Cl2MnNO2", "space_group": "C2/c", "property": "magnetocrystalline anisotropy and orbital moments", "method": {"name": "r²SCAN with spin–orbit coupling, in the projected form, by second variation, without the spins' canting", "program": "dft", "known_error": "On insulators with first-row d³ or high-spin d⁵ ions in our tests, it missed the measured anisotropy by up to 0.35 meV per magnetic atom. On eight of those in the DFT code, second variation missed by up to 0.13 meV, which was half of that crystal's measured value, and gave the wrong sign for one with a tiny anisotropy. r²SCAN has no unique form for spins that can tilt. On 60 random magnets with small cells, in the DFT code but with older PAW data and coarser k-meshes, the spin–orbit part in its multicollinear form, which we trust less, differed from the projected form's by a median of 21%, and had the other sign for 6."}, "notes": ["Spin–orbit coupling is added to the collinear state by second variation. In r²SCAN the spin moments within atomic spheres are Mn ±4.18 μB. This calculation leaves out the U, so its moments and gap differ from the ground state's. Without spin–orbit coupling, and on a rough k-mesh, the gap is about 3.5 eV.", "The anisotropy is for 0 K, and includes the dipolar energy. We haven't tested the orbital moments against measurements.", "The remaining notes are on the crystal's structure and ground state.", "In our tests on oxides of divalent Mn or Ni, the gap in r²SCAN with a U was mostly too narrow, by up to 1.8 eV.", "r²SCAN+U+rVV10 can choose the wrong magnetic order, or give one to a crystal that really has none."], "structure": {"cell": {"a": 15.122, "b": 6.952, "c": 13.265, "beta": 107.24}, "sites": [["N", "8f", 0.0947, 0.1059, 0.4064], ["H", "8f", -0.0086, 0.2685, 0.8551], ["H", "8f", -0.0007, 0.4792, 0.3757], ["H", "8f", 0.024, 0.1032, 0.3914], ["H", "8f", 0.0663, 0.3624, 0.9735], ["H", "8f", 0.1165, -0.0171, 0.3758], ["H", "8f", 0.1141, 0.2288, 0.3737], ["H", "8f", 0.1255, 0.1091, 0.4862], ["Mn", "8f", 0.2473, 0.3561, 0.2471], ["C", "8f", 0.0384, 0.3868, 0.8886], ["C", "8f", 0.118, 0.3923, 0.8427], ["O", "8f", 0.1468, 0.4464, 0.3216], ["O", "8f", 0.1528, 0.2329, 0.8282], ["Cl", "8f", 0.1302, 0.1015, 0.1456], ["Cl", "8f", 0.1959, 0.3887, 0.6077]], "relaxed_in": "r²SCAN+U+rVV10 (U = 1.7 eV on Mn)", "starting_structure": "a measured one from the Crystallography Open Database"}, "values": {"anisotropy_constant_MJ_per_m3": 0.076, "anisotropy_energy_meV_per_magnetic_atom": 0.079, "easy_axis": "[1 0 −0.69]", "hard_axis": "b", "direction_is_clear_of_the_known_error": false, "orbital_moments_μB": {"spins along [1 0 −0.69]": {"Mn": 0.004}, "spins along [203]": {"Mn": 0.003}}}, "ground_state": {"method": "r²SCAN+U+rVV10", "program": "dft", "energy_above_hull_meV_per_atom": 44, "magnetic_order": "antiferromagnetic"}, "notes_on_the_results": {"notes": ["In the calculated order, spins are opposed in all of the Mn–Mn pairs at 3.48 Å. The real crystal's pattern can be another.", "The easiest direction comes out as [1 0 −0.69]. Spins along [203] cost 0.079 meV per magnetic atom more, and along b, the hardest, 0.157. The barrier between the first two is K = 0.076 MJ/m³. In our tests on insulators semilocal functionals have missed by as much as this K, so which direction is easiest is in some doubt.", "In meV per magnetic atom, the energy along [203] less that along [1 0 −0.69] is made of +0.065 from spin–orbit coupling in second variation and +0.014 from the dipolar fields between the atoms (without a sample's shape). Half the change in each element's spin–orbit energy is N +0.000, H +0.000, Mn +0.049, C +0.000, O −0.006, Cl +0.023. That splits what two elements cause together equally between them, and would add up to the first part if second order were exact.", "Orbital moments are means over a site's atoms, projected on orthogonalised (Löwdin) atomic orbitals, in second variation, and positive where parallel to the atom's spin.", "The dipolar part is summed over the spin density of the run without spin–orbit coupling. It leaves out each atom's field on itself, taking an atom to be all the points that lie nearest to it. With touching spheres as the atoms, it would be −0.001 meV per magnetic atom, in place of +0.014.", "In its projected form, r²SCAN sees the spin density only along the direction that is being tested, so a tilt of the spins away from that direction has no exchange field. Symmetry lets the spins cant when they lie along some of these directions. The projected form leaves out the energy of that canting, which can exceed the whole anisotropy, and reverse its sign. Second variation in the multicollinear form, which includes canting but can also give an ion a false anisotropy, above all one of spin ½, would make the whole energy along [203] less that along [1 0 −0.69] +0.100 meV per magnetic atom, in place of +0.079.", "The finest k-mesh has 200 points, with a smearing of 0.05 eV. The directions are compared by their free energies at that smearing. The PAW data and the cutoff, of 594 eV, are the defaults of the DFT code."]}, "run_times": {"this_property": ["r²SCAN single point (60 atoms, 25 k-points, spin-polarised): 30 s on 8 vCPUs (Intel Xeon).", "NumPy and SciPy, dipolar sum over the spin density: 45 s on 8 vCPUs (Intel Xeon).", "r²SCAN single point with force-theorem magnetic anisotropy, continued from the converged state, 3 runs (60 atoms, 25 k-points, spin-polarised): from 73 s to 5.6 min (200-point k-mesh for the non-self-consistent bands) on 8 vCPUs (Intel Xeon), summing to 11 min.", "Together these used 99 vCPU-minutes."]}}